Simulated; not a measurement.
{"formula": "Zr4AlAs", "space_group": "P4/mcc", "property": "orbital make-up of the electronic states", "method": {"name": "r²SCAN, with Löwdin's projections of the states", "program": "our DFT code", "known_error": "In our tests on 61 crystals, our DFT code and VASP agreed within 0.05 eV on a centre and 1 point on a share nine times in ten, but another choice of orbitals often changes a share by 10 to 60% of itself, and typically moves a centre by 0.1 eV, or by 0.3 for an early metal's d and 0.7 for a metal's p."}, "notes": ["Our DFT code projects the states on free atoms' orbitals, made orthogonal by Löwdin's method, and our own script averages over energy, so counts and shares are approximate.", "A shell's centre is the mean energy of the middle 80% of its filled states, over all its element's atoms, and its marks are the means around their 10% and 90% points. Its count includes its share of the bonds, so a formally empty shell has one too.", "Energies are from the Fermi level, and states are counted down to −17 eV. A shell may have gaps between its marks, so its centre is a mean and needn't be a level. Weight in a distant band can pull a mark far out, and the centre too.", "Densities of states are of both spins, and are converged to about 5%, except beside narrow peaks and in dips. Those at the Fermi level are averaged over about 0.1 eV, so beside a steep edge they take in its tail.", "The rest of the states lies in shells that aren't named, such as most elements' outer s, or in no orbital, as between the atoms. Most metals' empty p shells aren't projected on, so their neighbours' counts and shares take in part of that weight."], "structure": {"cell": {"a": 6.664, "c": 5.493}, "sites": [["Zr", "8m", 0.158, 0.3496, 0], ["Al", "2a", 0, 0, 0.25], ["As", "2c", 0.5, 0.5, 0.25]], "relaxed_in": "r²SCAN", "starting_structure": "a calculated one from the Alexandria database"}, "values": {"filled_shells": {"Zr 4d": {"electrons_per_atom": 3.1, "centre_eV": -1.37, "lower_mark_eV": -4.2, "upper_mark_eV": -0.4}, "Al 3p": {"electrons_per_atom": 2.4, "centre_eV": -2.02, "lower_mark_eV": -4.9, "upper_mark_eV": -0.5}, "As 4s": {"electrons_per_atom": 1.5, "centre_eV": -11.92, "lower_mark_eV": -13.3, "upper_mark_eV": -7.6}, "As 4p": {"electrons_per_atom": 3.6, "centre_eV": -4.1, "lower_mark_eV": -6.3, "upper_mark_eV": -1.8}}, "states_at_the_fermi_level_per_eV_per_atom": 0.53, "mean_states_per_eV_per_atom_in_ranges_from_the_fermi_level": {"−1.5 to 0 eV": 1.15, "−0.3 to 0 eV": 0.69, "0 to 0.3 eV": 0.44, "0 to 1.5 eV": 0.61}, "shares_at_the_fermi_level_percent": {"Zr 4d": 76, "Al 3p": 9, "As 4p": 2, "the rest": 12}, "states_at_the_fermi_level_per_eV_per_atom_of_its_element": {"Zr 4d": 0.61, "Al 3p": 0.29, "As 4s": 0.01, "As 4p": 0.078}}, "ground_state": {"method": "r²SCAN", "program": "our DFT code", "energy_above_hull_meV_per_atom": 50, "magnetic_order": "none"}, "notes_on_the_results": {"notes": ["Within 1.5 eV of the Fermi level the density of states, per eV and atom and averaged over about 0.1 eV, is highest (1.72) at −0.65 eV. It stays above half of that from −1.48 to −0.33 eV. Within 1.5 eV of the Fermi level it is lowest (0.38) at +0.30 eV.", "The remaining notes are on the crystal's structure and ground state.", "The crystal lies 50 meV per atom above another structure of this formula, one from our own calculations in space group I422."]}, "run_times": {"this_property": ["Our DFT code, r²SCAN single point with density of states (12 atoms, 252 k-points, 1,200-point k-mesh for the density of states): 24 s on 16 vCPUs (AMD EPYC)."]}}